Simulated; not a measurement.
{"formula": "Zr3Zn2In", "space_group": "P4/mmm", "property": "relaxed structure and formation energy", "method": {"name": "r²SCAN", "program": "dft", "known_error": "On alloys and other crystals with few anions or none in our tests, it missed measured formation enthalpies by 0.05 eV per atom and volumes by 1.5% on average. Its competing phases and elements may have used any of our builds. Put on one zero, their energies agreed within 0.13 meV per atom in nine of ten, but about one magnetic run in fifty ended in another state."}, "notes": ["The hull is built from a list of measured and predicted phases of these elements, in the same method. Most of those were relaxed by a learned potential and then loosely by DFT, which in a few left the potential's cell as it was.", "In our tests the cohesive energies of 22 transition metals missed by 0.4 eV per atom on average, and a compound carries its elements' errors in proportion.", "The states at the Fermi level are averaged over about 0.1 eV.", "A label such as Zr1 counts that element's sites, in the structure's order.", "The formation energy is relative to ω-Zr (lower in r²SCAN than its usual form), hcp Zn and tetragonal In.", "Our list of phases has no other structure of this formula, so none was compared."], "structure": {"cell": {"a": 3.138, "c": 11.892}, "sites": [["Zr", "1a", 0, 0, 0], ["Zr", "2g", 0, 0, 0.3142], ["Zn", "2h", 0.5, 0.5, 0.1575], ["In", "1d", 0.5, 0.5, 0.5]], "relaxed_in": "r²SCAN", "before_relaxation": {"source": "a calculated one from the Alexandria database", "space_group": "P4/mmm", "cell": {"a": 3.085, "c": 12.492}, "sites": [["Zr", "1a", 0, 0, 0], ["Zr", "2g", 0, 0, 0.3108], ["Zn", "2h", 0.5, 0.5, 0.1576], ["In", "1d", 0.5, 0.5, 0.5]]}}, "values": {"formation_energy_eV_per_atom": -0.327, "energy_above_hull_meV_per_atom": 39, "cohesive_energy_eV_per_atom": 4.06, "band_gap_eV": 0.0, "states_at_fermi_level_per_eV_per_atom": 0.73, "unenhanced_sommerfeld_coefficient_mJ_per_K2_per_mol_of_atoms": 1.72, "density_g_per_cm3": 7.36, "volume_Å3_per_atom": 19.52, "magnetic_order": "none", "dimensions_of_bonding": 3, "is_polar": false, "nearest_neighbours_Å": {"Zr–Zn": 2.9, "Zr–In": 3.13}, "neighbours": {"Zr1": "8 Zn at 2.90 Å and 4 Zr at 3.14 Å [cuboctahedron]", "Zr2": "4 Zn at 2.90 Å, 4 In at 3.13 Å and 4 Zr at 3.14 Å [cuboctahedron]", "Zn": "8 Zr at 2.90 Å and 4 Zn at 3.14 Å [cuboctahedron]", "In": "8 Zr at 3.13 Å and 4 In at 3.14 Å [cuboctahedron]"}, "lowest_mixture_of_other_formulas": [{"formula": "Zr5ZnIn3", "space_group": "P6_3/mcm", "share_of_atoms": 0.5, "formation_energy_eV_per_atom": -0.392, "structure_is_by_analogy": true}, {"formula": "ZrZn", "space_group": "Pm-3m", "share_of_atoms": 0.333, "formation_energy_eV_per_atom": -0.322, "structure_is_from": "the Materials Project"}, {"formula": "ZrZn2", "space_group": "Fd-3m", "share_of_atoms": 0.167, "formation_energy_eV_per_atom": -0.374, "structure_is_from": "the Materials Project"}], "energy_above_that_mixture_meV_per_atom": 39}, "notes_on_the_results": {"notes": ["DFT reaches this structure both by itself and after a learned potential has taken the relaxation's first steps. No distortion of lower symmetry was looked for, except any that an order of spins or orbitals brings, so the crystal may be unstable against one.", "No lower state came from starting with parallel or opposed spins. The first, coarse run had moments, which died in the relaxation."]}, "run_times": {"relaxation_and_ground_state": ["The learned potential PET-MAD, first guess at the structure, which DFT may not use (6 atoms): 14 s on 4 vCPUs (AMD EPYC).", "r²SCAN single point, 19 runs: from 6 s (6 atoms, 256 k-points, light settings) to 20 s (12 atoms, 128 k-points, spin-polarised, light settings) on 4 vCPUs (AMD EPYC), summing to 4.1 min.", "r²SCAN relaxation, 2 runs (6 atoms, 324 k-points, spin-polarised, 5 steps): 12 to 15 s each on 16 vCPUs (AMD EPYC).", "r²SCAN relaxation, 2 runs (6 atoms, 144 k-points, spin-polarised): 27 s (6 steps) and 31 s (7 steps) on 4 vCPUs (AMD EPYC).", "r²SCAN single point with band energies (6 atoms, 392 k-points, bands at 198 k-points): 15 s on 4 vCPUs (AMD EPYC).", "Together these used 29 vCPU-minutes."]}}